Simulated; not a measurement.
{"series": "Wet etching by acetic acid, with 3 further water molecules: Ga(OH)₂(H₂O) bound to an element of group V", "what_changes": "the group that leaves", "about": "These values are gathered from the members' own records, and the series may have further members that aren't given here. A pair of members is compared in the methods that have both. The methods disagree on it if two put it in opposite orders, each by more than any stated margin, and it's otherwise too close to tell if one is within that margin. Signs are counted likewise. A percentage is null where the mean size is within the margin. Agreement between methods doesn't show that they're right.", "quantities": [{"quantity": "the free-energy barrier at 25 °C, in kJ/mol, as the largest rise from the separate reactants, their complex or an intermediate", "methods_and_checks": ["Each cluster is a free molecule, whose name gives the bond that breaks after a dash, or as atoms 1 and 2 of its SMILES, and one step's rate isn't a film's etch rate. The functionals' values are def2-TZVPD single points by PySCF 2.15.1, in SMD water unless another continuum is named, on B3LYP-D4's structures, which a learned potential proposed, and with B3LYP-D4's vibrations. Any CCSD(T) is Psi4 1.11's DLPNO, with MP2's correction to the basis limit and ωB97M-V's solvation. The separate reactants are the cluster alone, and the etchant with its waters, each at 1 mol/L but for water, which is pure. Every method's barrier is along the path whose top is the lowest found by ωB97M-V, though it may start from a minimum beside that path, and every method's highest free energy is on that same path, which needn't be the lowest by the other methods. These calculations missed their check against measurements. ωB97M-V's barriers are 13 kJ/mol (17%) off on average for molecules in water, and order 49 of 53 clearly different pairs rightly, but its differences are about as far off as the measured ones are large. Against films' etch rates it's 27 kJ/mol (30%) off for Si, Ge and their compounds, and 44 (54%) too low for metals' oxides. It orders only 24 of 35 clear pairs of films rightly, and wrongly makes nitride faster than silica in dilute HF, and Ge slower than Si in H₂O₂.", "A metal starts with at most four neighbours here, fewer than it has in many solids, and so may react far more easily than its film. Its levels include its uptake of water, which is taken to be fast, so they aren't like for like with a nonmetal's. It can take up only the case's own few waters, which it shares with any second metal, so it may still have too few."], "members": [{"member": "Ga(OH)₂(H₂O)–PH₂", "note": "Binding first.", "ωB97M-V": 73.6, "PBE0-D3(BJ)": 59.9, "r²SCAN-D4": 56.5, "LC-ωPBE-D3(BJ)": 58.0, "ωB97M-V in C-PCM": 72.7}, {"member": "Ga(OH)₂(H₂O)–AsH₂", "note": "Binding first.", "ωB97M-V": 77.5, "PBE0-D3(BJ)": 64.7, "r²SCAN-D4": 64.8, "LC-ωPBE-D3(BJ)": 60.6, "ωB97M-V in C-PCM": 87.8}], "agreement": {"margin": 4.0, "all methods": {"on_each_member's_sign": {"agree": 2, "disagree": 0}, "on_each_pair's_order": {"agree": 0, "disagree": 0, "too_close_to_tell": 1}}, "PBE0-D3(BJ) against ωB97M-V": {"on_each_member's_sign": {"agree": 2, "disagree": 0}, "on_each_pair's_order": {"agree": 0, "disagree": 0, "too_close_to_tell": 1}, "mean_difference": -13.2, "mean_absolute_difference_as_percent_of_the_mean_size": 17.5, "mean_absolute_difference_in_changes_between_members_as_percent_of_their_mean_size": null}, "r²SCAN-D4 against ωB97M-V": {"on_each_member's_sign": {"agree": 2, "disagree": 0}, "on_each_pair's_order": {"agree": 0, "disagree": 0, "too_close_to_tell": 1}, "mean_difference": -14.9, "mean_absolute_difference_as_percent_of_the_mean_size": 19.7, "mean_absolute_difference_in_changes_between_members_as_percent_of_their_mean_size": null}, "LC-ωPBE-D3(BJ) against ωB97M-V": {"on_each_member's_sign": {"agree": 2, "disagree": 0}, "on_each_pair's_order": {"agree": 0, "disagree": 0, "too_close_to_tell": 1}, "mean_difference": -16.2, "mean_absolute_difference_as_percent_of_the_mean_size": 21.5, "mean_absolute_difference_in_changes_between_members_as_percent_of_their_mean_size": null}, "ωB97M-V in C-PCM against ωB97M-V": {"on_each_member's_sign": {"agree": 2, "disagree": 0}, "on_each_pair's_order": {"agree": 0, "disagree": 0, "too_close_to_tell": 1}, "mean_difference": 4.7, "mean_absolute_difference_as_percent_of_the_mean_size": 7.4, "mean_absolute_difference_in_changes_between_members_as_percent_of_their_mean_size": null}}}, {"quantity": "the path's highest free energy above the separate reactants at 25 °C, in kJ/mol", "methods_and_checks": ["Each cluster is a free molecule, whose name gives the bond that breaks after a dash, or as atoms 1 and 2 of its SMILES, and one step's rate isn't a film's etch rate. The functionals' values are def2-TZVPD single points by PySCF 2.15.1, in SMD water unless another continuum is named, on B3LYP-D4's structures, which a learned potential proposed, and with B3LYP-D4's vibrations. Any CCSD(T) is Psi4 1.11's DLPNO, with MP2's correction to the basis limit and ωB97M-V's solvation. The separate reactants are the cluster alone, and the etchant with its waters, each at 1 mol/L but for water, which is pure. Every method's barrier is along the path whose top is the lowest found by ωB97M-V, though it may start from a minimum beside that path, and every method's highest free energy is on that same path, which needn't be the lowest by the other methods. These calculations missed their check against measurements. ωB97M-V's barriers are 13 kJ/mol (17%) off on average for molecules in water, and order 49 of 53 clearly different pairs rightly, but its differences are about as far off as the measured ones are large. Against films' etch rates it's 27 kJ/mol (30%) off for Si, Ge and their compounds, and 44 (54%) too low for metals' oxides. It orders only 24 of 35 clear pairs of films rightly, and wrongly makes nitride faster than silica in dilute HF, and Ge slower than Si in H₂O₂.", "A metal starts with at most four neighbours here, fewer than it has in many solids, and so may react far more easily than its film. Its levels include its uptake of water, which is taken to be fast, so they aren't like for like with a nonmetal's. It can take up only the case's own few waters, which it shares with any second metal, so it may still have too few."], "members": [{"member": "Ga(OH)₂(H₂O)–PH₂", "ωB97M-V": 51.8, "PBE0-D3(BJ)": 32.5, "r²SCAN-D4": 27.4, "LC-ωPBE-D3(BJ)": 36.9, "ωB97M-V in C-PCM": 45.4}, {"member": "Ga(OH)₂(H₂O)–AsH₂", "ωB97M-V": 60.9, "PBE0-D3(BJ)": 43.8, "r²SCAN-D4": 40.3, "LC-ωPBE-D3(BJ)": 44.9, "ωB97M-V in C-PCM": 67.0}], "agreement": {"margin": 4.0, "all methods": {"on_each_member's_sign": {"agree": 2, "disagree": 0}, "on_each_pair's_order": {"agree": 1, "disagree": 0}}, "PBE0-D3(BJ) against ωB97M-V": {"on_each_member's_sign": {"agree": 2, "disagree": 0}, "on_each_pair's_order": {"agree": 1, "disagree": 0}, "mean_difference": -18.2, "mean_absolute_difference_as_percent_of_the_mean_size": 32.3, "mean_absolute_difference_in_changes_between_members_as_percent_of_their_mean_size": 24.2}, "r²SCAN-D4 against ωB97M-V": {"on_each_member's_sign": {"agree": 2, "disagree": 0}, "on_each_pair's_order": {"agree": 1, "disagree": 0}, "mean_difference": -22.5, "mean_absolute_difference_as_percent_of_the_mean_size": 39.9, "mean_absolute_difference_in_changes_between_members_as_percent_of_their_mean_size": 41.8}, "LC-ωPBE-D3(BJ) against ωB97M-V": {"on_each_member's_sign": {"agree": 2, "disagree": 0}, "on_each_pair's_order": {"agree": 1, "disagree": 0}, "mean_difference": -15.4, "mean_absolute_difference_as_percent_of_the_mean_size": 27.4, "mean_absolute_difference_in_changes_between_members_as_percent_of_their_mean_size": 12.1}, "ωB97M-V in C-PCM against ωB97M-V": {"on_each_member's_sign": {"agree": 2, "disagree": 0}, "on_each_pair's_order": {"agree": 1, "disagree": 0}, "mean_difference": -0.15, "mean_absolute_difference_as_percent_of_the_mean_size": 11.1, "mean_absolute_difference_in_changes_between_members_as_percent_of_their_mean_size": 137.4}}}, {"quantity": "the free energy of the whole reaction with the neutral reagent, between separate molecules with no explicit water at 25 °C, in kJ/mol", "methods_and_checks": ["Each cluster is a free molecule, whose name gives the bond that breaks after a dash, or as atoms 1 and 2 of its SMILES, and one step's rate isn't a film's etch rate. The functionals' values are def2-TZVPD single points by PySCF 2.15.1, in SMD water unless another continuum is named, on B3LYP-D4's structures, which a learned potential proposed, and with B3LYP-D4's vibrations. Any CCSD(T) is Psi4 1.11's DLPNO, with MP2's correction to the basis limit and ωB97M-V's solvation. The separate reactants are the cluster alone, and the etchant with its waters, each at 1 mol/L but for water, which is pure.", "Against eight measured equilibria, ωB97M-V's net reactions are 28 kJ/mol (109%) too favourable for the four in which HF replaces a borate's OH, and 6 (47%) off on average for the rest."], "members": [{"member": "Ga(OH)₂(H₂O)–PH₂", "ωB97M-V": -33.5, "PBE0-D3(BJ)": -27.3, "r²SCAN-D4": -35.8, "LC-ωPBE-D3(BJ)": -32.8, "CCSD(T)": -29.0, "ωB97M-V in C-PCM": -39.4}, {"member": "Ga(OH)₂(H₂O)–AsH₂", "ωB97M-V": -17.9, "PBE0-D3(BJ)": -12.5, "r²SCAN-D4": -21.7, "LC-ωPBE-D3(BJ)": -19.4, "CCSD(T)": -13.6, "ωB97M-V in C-PCM": -22.7}], "agreement": {"margin": 4.0, "all methods": {"on_each_member's_sign": {"agree": 2, "disagree": 0}, "on_each_pair's_order": {"agree": 1, "disagree": 0}}, "PBE0-D3(BJ) against ωB97M-V": {"on_each_member's_sign": {"agree": 2, "disagree": 0}, "on_each_pair's_order": {"agree": 1, "disagree": 0}, "mean_difference": 5.8, "mean_absolute_difference_as_percent_of_the_mean_size": 22.6, "mean_absolute_difference_in_changes_between_members_as_percent_of_their_mean_size": 5.1}, "r²SCAN-D4 against ωB97M-V": {"on_each_member's_sign": {"agree": 2, "disagree": 0}, "on_each_pair's_order": {"agree": 1, "disagree": 0}, "mean_difference": -3.05, "mean_absolute_difference_as_percent_of_the_mean_size": 11.9, "mean_absolute_difference_in_changes_between_members_as_percent_of_their_mean_size": 9.6}, "LC-ωPBE-D3(BJ) against ωB97M-V": {"on_each_member's_sign": {"agree": 2, "disagree": 0}, "on_each_pair's_order": {"agree": 1, "disagree": 0}, "mean_difference": -0.4, "mean_absolute_difference_as_percent_of_the_mean_size": 4.3, "mean_absolute_difference_in_changes_between_members_as_percent_of_their_mean_size": 14.1}, "CCSD(T) against ωB97M-V": {"on_each_member's_sign": {"agree": 2, "disagree": 0}, "on_each_pair's_order": {"agree": 1, "disagree": 0}, "mean_difference": 4.4, "mean_absolute_difference_as_percent_of_the_mean_size": 17.1, "mean_absolute_difference_in_changes_between_members_as_percent_of_their_mean_size": 1.3}, "ωB97M-V in C-PCM against ωB97M-V": {"on_each_member's_sign": {"agree": 2, "disagree": 0}, "on_each_pair's_order": {"agree": 1, "disagree": 0}, "mean_difference": -5.35, "mean_absolute_difference_as_percent_of_the_mean_size": 20.8, "mean_absolute_difference_in_changes_between_members_as_percent_of_their_mean_size": 7.1}}}]}